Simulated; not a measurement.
{"formula": "Li4ScOsO6", "space_group": "C2", "property": "orbital make-up of the electronic states", "method": {"name": "r²SCAN, with Löwdin's projections of the states", "program": "our DFT code", "known_error": "In our tests on 61 crystals, our DFT code and VASP agreed within 0.05 eV on a centre and 1 point on a share nine times in ten, but another choice of orbitals often changes a share by 10 to 60% of itself, and typically moves a centre by 0.1 eV, or by 0.3 for an early metal's d and 0.7 for a metal's p."}, "notes": ["Our DFT code projects the states on free atoms' orbitals, made orthogonal by Löwdin's method, and our own script averages over energy, so counts and shares are approximate.", "A shell's centre is the mean energy of the middle 80% of its filled states, over all its element's atoms, and its marks are the means around their 10% and 90% points. Its count includes its share of the bonds, so a formally empty shell has one too.", "What a shell has below the lowest energy that is counted, as in the 2s bands of N, O and F, is left out, so its count can be short.", "Energies are from the valence-band top, and states are counted down to −12 eV. A shell may have gaps between its marks, so its centre is a mean and needn't be a level. Weight in a distant band can pull a mark far out, and the centre too.", "The shares of the highest filled and the lowest empty state are means over any states that are degenerate with them. Those within 0.3 eV can differ, since a flatter band nearby can outweigh that state.", "The rest of the states lies in shells that aren't named, such as most elements' outer s, or in no orbital, as between the atoms. Most metals' empty p shells aren't projected on, so their neighbours' counts and shares take in part of that weight.", "The d shell of Sc is wide enough to take in part of the neighbours' states, so its weight in the filled states can be too high.", "These states are calculated without spin–orbit coupling, which would split Os 5d.", "The remaining notes are on the crystal's structure and ground state.", "With spin–orbit coupling a gap in r²SCAN is usually too narrow, so it needn't be nearer the real one than the gap without.", "The magnetic orders were compared without spin–orbit coupling, which is strong on Os, and can change which is lowest.", "r²SCAN can choose the wrong magnetic order, or give one to a crystal that really has none."], "caution": "The crystal's structure or ground state is in some doubt; see the notes after the results.", "values": {"filled_shells": {"Sc 3d": {"electrons_per_atom": 1.3, "centre_eV": -4.0, "lower_mark_eV": -6.0, "upper_mark_eV": -2.3}, "Os 5d": {"electrons_per_atom": 5.3, "centre_eV": -4.41, "lower_mark_eV": -6.4, "upper_mark_eV": -0.2}, "O 2p": {"electrons_per_atom": 5.1, "centre_eV": -3.48, "lower_mark_eV": -5.9, "upper_mark_eV": -1.7}}, "shares_within_0.3_eV_of_the_valence_band_top_percent": {"O 2p": 49, "Os 5d": 47, "Sc 3d": 1, "the rest": 3}, "shares_within_0.3_eV_of_the_conduction_band_bottom_percent": {"Os 5d": 63, "O 2p": 31, "Sc 3d": 3, "the rest": 3}, "shares_of_the_highest_filled_state_percent": {"O 2p": 53, "Os 5d": 44, "Sc 3d": 1, "the rest": 3}, "shares_of_the_lowest_empty_state_percent": {"Os 5d": 63, "O 2p": 30, "Sc 3d": 3, "the rest": 4}}, "structure": {"cell": {"a": 5.183, "b": 8.977, "c": 5.138, "beta": 109.54}, "sites": [["Li", "2a", 0, 0, 0], ["Li", "2a", 0, 0.317, 0], ["Li", "2a", 0, 0.6422, 0], ["Li", "2b", 0, 0.1554, 0.5], ["Sc", "2b", 0, 0.822, 0.5], ["Os", "2b", 0, 0.4882, 0.5], ["O", "4c", 0.2295, 0.6474, 0.737], ["O", "4c", 0.2369, 0.4857, 0.2682], ["O", "4c", 0.2383, 0.3344, 0.7343]], "relaxed_in": "r²SCAN", "starting_structure": "a calculated one from the Open Quantum Materials Database"}, "ground_state": {"method": "r²SCAN", "program": "our DFT code", "energy_above_hull_meV_per_atom": 5, "magnetic_order": "antiferromagnetic"}, "notes_on_the_results": {"notes": ["The remaining notes are on the crystal's structure and ground state.", "Without a U, the gap in r²SCAN of a compound with moments on an open d shell can be several times too narrow."]}, "run_times": {"this_property": ["Our DFT code, r²SCAN single point with density of states (24 atoms, 80 k-points, 891-point k-mesh for the density of states, spin-polarised): 4.6 min on 16 vCPUs (Intel Xeon)."]}}